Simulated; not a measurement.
{"formula": "K3Th2NpN6", "space_group": "C2/m", "property": "orbital make-up of the electronic states", "method": {"name": "r²SCAN, with Löwdin's projections of the states", "program": "our DFT code", "known_error": "In our tests on 61 crystals, our DFT code and VASP agreed within 0.05 eV on a centre and 1 point on a share nine times in ten, but another choice of orbitals often changes a share by 10 to 60% of itself, and typically moves a centre by 0.1 eV, or by 0.3 for an early metal's d and 0.7 for a metal's p."}, "notes": ["Our DFT code projects the states on free atoms' orbitals, made orthogonal by Löwdin's method, and our own script averages over energy, so counts and shares are approximate.", "A shell's centre is the mean energy of the middle 80% of its filled states, over all its element's atoms, and its marks are the means around their 10% and 90% points. Its count includes its share of the bonds, so a formally empty shell has one too.", "What a shell has below the lowest energy that is counted, as in the 2s bands of N, O and F, is left out, so its count can be short.", "Energies are from the valence-band top, and states are counted down to −12 eV, or −17 for K 3p. A shell may have gaps between its marks, so its centre is a mean and needn't be a level. Weight in a distant band can pull a mark far out, and the centre too.", "In reality the 5f states of Np are much changed by spin–orbit coupling and by correlation, which are left out, so their figures are only a rough guide.", "The shares of the highest filled and the lowest empty state are means over any states that are degenerate with them. Those within 0.3 eV can differ, since a flatter band nearby can outweigh that state.", "In reality the 5f states of Th and Np are much changed by spin–orbit coupling and by correlation, which are left out, so their figures are only a rough guide.", "The rest of the states lies in shells that aren't named, such as most elements' outer s, or in no orbital, as between the atoms. Most metals' empty p shells aren't projected on, so their neighbours' counts and shares take in part of that weight.", "The d shells of Th and Np are wide enough to take in part of the neighbours' states, so their weight in the filled states can be too high.", "The f shell of Th is empty in the free atom, so its count is mixed in from other states, and its weight in the filled states depends much on the projection.", "These states are calculated without spin–orbit coupling, which would split Th 5f and Th 6d.", "The remaining notes are on the crystal's structure and ground state.", "With spin–orbit coupling a gap in r²SCAN is usually too narrow, so it needn't be nearer the real one than the gap without."], "values": {"filled_shells": {"K 3p": {"electrons_per_atom": 6.0, "centre_eV": -14.24, "lower_mark_eV": -14.6, "upper_mark_eV": -14.0}, "Th 6d": {"electrons_per_atom": 1.8, "centre_eV": -2.31, "lower_mark_eV": -6.1, "upper_mark_eV": -0.9}, "Th 5f": {"electrons_per_atom": 0.7, "centre_eV": -1.33, "lower_mark_eV": -5.0, "upper_mark_eV": -0.4}, "Np 6d": {"electrons_per_atom": 1.9, "centre_eV": -2.72, "lower_mark_eV": -3.8, "upper_mark_eV": -1.4}, "Np 5f": {"electrons_per_atom": 3.7, "centre_eV": -1.5, "lower_mark_eV": -2.7, "upper_mark_eV": -0.8}, "N 2p": {"electrons_per_atom": 3.9, "centre_eV": -1.78, "lower_mark_eV": -3.1, "upper_mark_eV": -0.5}}, "shares_within_0.3_eV_of_the_valence_band_top_percent": {"N 2p": 80, "Th 5f": 7, "Th 6d": 3, "Np 5f": 1, "the rest": 9}, "shares_within_0.3_eV_of_the_conduction_band_bottom_percent": {"Np 5f": 94, "N 2p": 3, "Th 6d": 1, "Th 5f": 1, "the rest": 2}, "shares_of_the_highest_filled_state_percent": {"N 2p": 85, "Th 5f": 9, "the rest": 6}, "shares_of_the_lowest_empty_state_percent": {"Np 5f": 94, "N 2p": 2, "Th 6d": 2, "the rest": 2}}, "structure": {"cell": {"a": 6.278, "b": 10.882, "c": 6.748, "beta": 107.99}, "sites": [["K", "2a", 0, 0, 0], ["K", "4g", 0, 0.3393, 0], ["Th", "4h", 0, 0.1668, 0.5], ["Np", "2d", 0, 0.5, 0.5], ["N", "4i", 0.255, 0, 0.6641], ["N", "8j", 0.2041, 0.3505, 0.6652]], "relaxed_in": "r²SCAN", "starting_structure": "a calculated one from the Alexandria database"}, "ground_state": {"method": "r²SCAN", "program": "our DFT code", "energy_above_hull_meV_per_atom": 38, "magnetic_order": "none"}, "notes_on_the_results": {"notes": ["The highest energy at which K 3p holds most of the states is −13.97 eV, and the next band begins 0.40 eV above that.", "The remaining notes are on the crystal's structure and ground state.", "At its size, the gap in r²SCAN is typically 20 to 40% too narrow, by our tests, and can be under half the real one."]}, "run_times": {"this_property": ["Our DFT code, r²SCAN single point with density of states (12 atoms, 180 k-points, 1,089-point k-mesh for the density of states): 21 s on 16 vCPUs (AMD EPYC)."]}}